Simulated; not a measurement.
{"formula": "GaAsO4", "space_group": "P3_121", "property": "point defect", "of": {"defect": "As on Ga's site"}, "method": {"name": "HSE06 supercell at one k-point, with the atoms held where r²SCAN left them after a search in PBEsol, and corrected for its size", "program": "VASP 6.6.1, with our DFT code for the band gap and the permittivities, and pydefect 0.10.1 for the correction", "known_error": "This sort of defect wasn't checked systematically, but donors' levels deeper than 0.1 eV were 0.3 eV from measured ones on average, and anion vacancies' 0.5 eV."}, "notes": ["Charges from +2 to 0 were calculated, in a supercell of 72 atoms whose images lie 10.0 Å apart. There, at one mean-value k-point, away from Γ, VASP relaxed ten defect structures with PBEsol, and then, with r²SCAN, the best at each charge that the defect held. A relaxation stops, often at its first step in the second functional, once it is predicted to gain under 4 meV more in the first or 8 meV in the second, and that gain is counted. One that runs out of steps may have up to 50 meV left. The size correction (after Kumagai and Oba) uses a static permittivity of 5.9 to 6.0 by axis.", "Only the nearest neighbours are listed, so longer bonds may be left out.", "The remaining notes are on the crystal's structure and ground state.", "The gap in r²SCAN is typically 20 to 30% too narrow, by our tests."], "caution": "Some of these results are doubtful; see the notes after them.", "structure": {"cell": {"a": 4.999, "c": 11.439}, "sites": [["Ga", "3a", 0.451, 0, "1/3"], ["As", "3b", 0.4491, 0, "5/6"], ["O", "6c", 0.0801, 0.6825, 0.2836], ["O", "6c", 0.1014, 0.7044, 0.7949]], "relaxed_in": "r²SCAN", "starting_structure": "a measured one from the Crystallography Open Database"}, "values": {"host_band_gap_eV": 5.41, "stable_charges": [2, 0], "further_charges_may_be_stable": true, "transition_levels": [{"charges": "+2/0", "above_valence_band_eV": 2.75, "below_conduction_band_eV": 2.66}]}, "ground_state": {"method": "r²SCAN", "program": "our DFT code", "energy_above_hull_meV_per_atom": 0, "magnetic_order": "none"}, "notes_on_the_results": {"notes": ["VASP then ran HSE06 on three of the defect's structures and on the perfect cell, with the atoms held. Those are the states that were stable in r²SCAN or might become so, and the hybrid hasn't tested any other charge. The valence-band top is the perfect cell's highest level, moved by r²SCAN's step from its k-point to the true top, and the gap of 5.4 eV is HSE06's by our DFT code.", "As the Fermi level rises through the gap, the defect's charge goes from +2 to 0. (+2/0) lies 2.75 eV above the valence-band top and 2.66 eV below the conduction-band bottom. It takes more than one electron at once (negative U), and there the charge +1 lies 0.41 eV higher. No negative state was found to be stable in the gap.", "Counting from the valence-band top, the study from r²SCAN's energies, in the same gap, has (+2/0) at 2.64 eV.", "At a charge of +2, it has 4 O at 1.70 Å, where Ga had 4 O at 1.83 Å. At a charge of 0, it has 3 O at 1.80 to 1.85 Å, where Ga had 4 O at 1.83 Å (of which 1 O is now 2.76 Å away), and lies 0.3 Å off the site, and one O atom has moved 1.2 Å away from the defect's site.", "No run was made at a negative charge, since the search stops where PBEsol shows no level of the defect's own for more electrons, so such a state isn't ruled out.", "HSE06 often makes so wide a gap too narrow, by a few tenths of an eV or, in the widest, by over 2 eV, so levels may lie further from one edge or both than is given, and one just inside the true gap may be missed."]}, "run_times": {"this_property": ["Our DFT code, r²SCAN single point (18 atoms, 50 k-points): 8 s on 4 vCPUs (AMD EPYC 9R45).", "Our DFT code, HSE06 single point (18 atoms, 36 k-points): 29 s on 16 vCPUs (AMD EPYC).", "Our DFT code, r²SCAN single point with band energies (18 atoms, 72 k-points, bands at 4 k-points): 12 s on 4 vCPUs (Intel Xeon 6975P-C).", "Our DFT code, r²SCAN DFPT Γ-point phonons, permittivity and Born charges with their ground state (18 atoms, 50 k-points, further k-points of its own for the field's response): 1.8 min on 4 vCPUs (Intel Xeon 6975P-C).", "pydefect, finite-size charge corrections, 9 runs: 2 to 3 s each on 4 vCPUs, summing to 19 s.", "Its runs, timed or not, include those on the perfect crystal, and the semilocal search for the defect's structures."]}}